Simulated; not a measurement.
{"formula": "KMgPO4·H2O", "space_group": "Pmn2_1", "property": "electric field gradients and quadrupole couplings", "method": {"name": "r²SCAN", "program": "dft", "known_error": "In our tests on 74 crystals, 83 quadrupole couplings of various elements lay typically 10% from the measured ones, and within 25% four times in five, though small ones can be far off."}, "notes": ["The gradients are for atoms at rest. Vzz is the tensor's principal value of largest size. A coupling is the size of eQVzz/h, for the isotope's tabulated quadrupole moment Q (Stone, IAEA, INDC(NDS)-0833, 2021). A site's number counts its element's sites in the structure's order.", "Our tests had no ²H. Where water or a CH₃, NH₃ or NH₄ group turns, a measured coupling is an average, and can be far smaller.", "The remaining notes are on the crystal's structure and ground state.", "The gap in r²SCAN is typically 20 to 30% too narrow, by our tests."], "caution": "Some of these results are doubtful; see the notes after them.", "structure": {"cell": {"a": 5.575, "b": 8.227, "c": 4.753}, "sites": [["K", "2a", 0, 0.0414, 0], ["Mg", "2a", 0, 0.4831, 0.1261], ["H", "4b", 0.1394, 0.3017, 0.5499], ["P", "2a", 0, 0.7105, 0.5575], ["O", "2a", 0, 0.2887, 0.4278], ["O", "2a", 0, 0.6798, 0.8748], ["O", "2a", 0, 0.8915, 0.4952], ["O", "4b", 0.2204, 0.6239, 0.4174]], "relaxed_in": "r²SCAN", "starting_structure": "a measured one from the Crystallography Open Database"}, "values": {"sites": {"K": {"Vzz_1e21_V_per_m2": -1.57, "asymmetry": 0.12, "isotope": "39K", "quadrupole_coupling_size_MHz": 2.28, "highest_NQR_line_MHz": 1.15}, "Mg": {"Vzz_1e21_V_per_m2": -0.43, "asymmetry": 0.64, "Vzz_axis": "towards a neighbouring O", "isotope": "25Mg", "quadrupole_coupling_size_MHz": 2.06, "highest_NQR_line_MHz": 0.578}, "H": {"Vzz_1e21_V_per_m2": 3.67, "asymmetry": 0.07, "isotope": "2H", "quadrupole_coupling_size_MHz": 0.253, "highest_NQR_line_MHz": 0.194}, "P": {"Vzz_1e21_V_per_m2": -2.51, "asymmetry": 0.72}, "O1": {"Vzz_1e21_V_per_m2": -13.0, "asymmetry": 0.83, "isotope": "17O", "quadrupole_coupling_size_MHz": 8.02, "highest_NQR_line_MHz": 2.18}, "O2": {"Vzz_1e21_V_per_m2": 8.49, "asymmetry": 0.03, "isotope": "17O", "quadrupole_coupling_size_MHz": 5.26, "highest_NQR_line_MHz": 1.58}, "O3": {"Vzz_1e21_V_per_m2": 7.79, "asymmetry": 0.22, "isotope": "17O", "quadrupole_coupling_size_MHz": 4.82, "highest_NQR_line_MHz": 1.43}, "O4": {"Vzz_1e21_V_per_m2": 8.27, "asymmetry": 0.24, "isotope": "17O", "quadrupole_coupling_size_MHz": 5.12, "highest_NQR_line_MHz": 1.52}}}, "ground_state": {"method": "r²SCAN", "program": "dft", "energy_above_hull_meV_per_atom": 0, "magnetic_order": "none"}, "notes_on_the_results": {"notes": ["Where the asymmetry is near 1, Vzz's sign and axis say little."]}, "run_times": {"this_property": ["r²SCAN single point with electric field gradients (20 atoms, 180 k-points): 20 s on 4 vCPUs (AMD EPYC)."]}}